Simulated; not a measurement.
{"formula": "RbInBr6", "space_group": "P1", "property": "spin–orbit splittings at the band edges", "method": {"name": "r²SCAN with spin–orbit coupling", "program": "dft", "known_error": "In our tests on 11 semiconductors with no atom heavier than tellurium, r²SCAN's split-off energies were typically 5% under the measured ones (in Carrier and Wei, arXiv:cond-mat/0403409), while its gaps are usually too narrow, and its spin splittings have had only one test against measurement (Sakano et al., arXiv:1205.3005)."}, "notes": ["The bands, and so the gap, were made self-consistent with spin–orbit coupling, with no atom moved.", "Coordinates of k are in the reciprocal axes of the conventional cell.", "The remaining notes are on the crystal's structure and ground state.", "The gap of a halide in r²SCAN+rVV10 is typically 25 to 35% too narrow, by our tests."], "caution": "The crystal's structure or ground state is in some doubt; see the notes after the results.", "structure": {"cell": {"a": 5.562, "b": 6.77, "c": 8.461, "alpha": 93.93, "beta": 73.07, "gamma": 71.31}, "sites": [["Rb", "1a", 0, 0, 0], ["In", "1a", -0.0369, 0.1564, 0.5089], ["Br", "1a", 0.0873, 0.3529, 0.7205], ["Br", "1a", 0.1015, 0.4984, 0.1534], ["Br", "1a", 0.3849, 0.9462, 0.2663], ["Br", "1a", 0.5221, 0.4718, 0.9533], ["Br", "1a", 0.7776, 0.9003, 0.6569], ["Br", "1a", 0.6404, 0.4134, 0.3962]], "relaxed_in": "r²SCAN+rVV10", "starting_structure": "a calculated one from the Open Quantum Materials Database"}, "values": {"r²SCAN_gap_without_the_coupling_eV": 2.47, "r²SCAN_gap_with_the_coupling_eV": 2.37, "valence_top_at": "near k = (0.48, 0.45, 0.61)", "conduction_bottom_at": "near k = (0.21, 0.1, −0.1)", "valence_spin_splitting_meV": 82, "valence_spin_splitting_coefficient_α_eV_Å": 0.67, "conduction_spin_splitting_meV": 7}, "ground_state": {"method": "r²SCAN+rVV10", "program": "dft", "energy_above_hull_meV_per_atom": 44, "magnetic_order": "none"}, "notes_on_the_results": {"notes": ["Without the coupling, the valence edge at the zone-boundary point k = (0.5, 0.5, 0.5) has three levels within 265 meV. With it, the second pair of levels there lies 143 meV lower than the first, and the third 340 meV lower. The closest fit to one threefold level has a split-off energy of 176 meV. That doesn't count as a value, since without the coupling another level lies only 139 meV beyond them, and may be among those pairs.", "Without the coupling, the conduction edge isn't a threefold level that lies clear of the other bands, so it gets no split-off energy.", "Spins at the valence edge: the band's two branches lie 82 meV apart. The edge lies 0.102 Å⁻¹ from the zone-boundary point k = (0.5, 0.5, 0.5), where time reversal makes them meet, and 27 meV higher than the band there. Near that point they part by 2αk, with a linear coefficient α of 0.67 eV Å along [2 0 −1], 0.07 roughly along [2 −1 2], and next to nothing at right angles to both. The spins keep mostly to one axis, roughly along [3 0 −2]. Their component along it makes up 100% of their squared length, with each direction of k weighted by its splitting squared. Rashba's pattern makes up 3% of the spins' squared length, with the same weights.", "Spins at the conduction edge: the band's two branches lie 7.3 meV apart. The edge is a valley away from the k-points at which time reversal makes them meet, so it has no linear coefficient.", "The remaining notes are on the crystal's structure and ground state.", "The crystal's relaxation moved far from the starting structure."]}, "run_times": {"this_property": ["r²SCAN single point (8 atoms, 40 k-points): 10 s on 4 vCPUs (Intel Xeon).", "r²SCAN single point (8 atoms, 140 k-points): 8 s on 16 vCPUs (Intel Xeon).", "r²SCAN single point with band energies (8 atoms, 40 k-points, bands at 130 k-points): 9 s on 16 vCPUs (Intel Xeon).", "r²SCAN single point with band energies, 3 runs (8 atoms, 40 k-points): from 14 s (bands at 15 k-points) to 20 s (bands at 30 k-points) on 4 vCPUs (Intel Xeon), summing to 52 s.", "r²SCAN+SOC single point with band energies (8 atoms, 40 k-points, with a search for the band edges over many further k-points): 55 s on 16 vCPUs (Intel Xeon).", "Together these used 23 vCPU-minutes."]}}